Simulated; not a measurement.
{"formula": "C5H16ClN2O4PPd", "space_group": "P-1", "property": "electric field gradients and quadrupole couplings", "method": {"name": "r²SCAN+rVV10", "program": "dft", "known_error": "In our tests on 74 crystals, 83 quadrupole couplings of various elements lay typically 10% from the measured ones, and within 25% four times in five, though small ones can be far off."}, "notes": ["The gradients are for atoms at rest. Vzz is the tensor's principal value of largest size. A coupling is the size of eQVzz/h, for the isotope's tabulated quadrupole moment Q (Stone, IAEA, INDC(NDS)-0833, 2021). A site's number counts its element's sites in the structure's order.", "Our tests had no ²H, and no ¹⁴N in a molecule. Where water or a CH₃, NH₃ or NH₄ group turns, a measured coupling is an average, and can be far smaller.", "The remaining notes are on the crystal's structure and ground state.", "In a crystal of molecules, the gap in r²SCAN+rVV10 was typically 35 to 45% narrower than by G₀W₀ in our tests."], "caution": "Some of these results are doubtful; see the notes after them.", "values": {"sites": {"N1": {"Vzz_1e21_V_per_m2": -4.27, "asymmetry": 0.67, "isotope": "14N", "quadrupole_coupling_size_MHz": 2.11, "highest_NQR_line_MHz": 1.94}, "N2": {"Vzz_1e21_V_per_m2": 2.98, "asymmetry": 0.88, "isotope": "14N", "quadrupole_coupling_size_MHz": 1.47, "highest_NQR_line_MHz": 1.43}, "H1": {"Vzz_1e21_V_per_m2": 2.77, "asymmetry": 0.04, "isotope": "2H", "quadrupole_coupling_size_MHz": 0.191, "highest_NQR_line_MHz": 0.145}, "H2": {"Vzz_1e21_V_per_m2": 2.91, "asymmetry": 0.1, "isotope": "2H", "quadrupole_coupling_size_MHz": 0.201, "highest_NQR_line_MHz": 0.156}, "H3": {"Vzz_1e21_V_per_m2": 2.65, "asymmetry": 0.05, "isotope": "2H", "quadrupole_coupling_size_MHz": 0.183, "highest_NQR_line_MHz": 0.14}, "H4": {"Vzz_1e21_V_per_m2": 1.99, "asymmetry": 0.16, "isotope": "2H", "quadrupole_coupling_size_MHz": 0.137, "highest_NQR_line_MHz": 0.108}, "H5": {"Vzz_1e21_V_per_m2": 2.77, "asymmetry": 0.04, "isotope": "2H", "quadrupole_coupling_size_MHz": 0.192, "highest_NQR_line_MHz": 0.145}, "H6": {"Vzz_1e21_V_per_m2": 3.02, "asymmetry": 0.07, "isotope": "2H", "quadrupole_coupling_size_MHz": 0.209, "highest_NQR_line_MHz": 0.16}, "H7": {"Vzz_1e21_V_per_m2": 2.71, "asymmetry": 0.05, "isotope": "2H", "quadrupole_coupling_size_MHz": 0.187, "highest_NQR_line_MHz": 0.143}, "H8": {"Vzz_1e21_V_per_m2": 2.74, "asymmetry": 0.03, "isotope": "2H", "quadrupole_coupling_size_MHz": 0.189, "highest_NQR_line_MHz": 0.143}, "H9": {"Vzz_1e21_V_per_m2": 2.71, "asymmetry": 0.03, "isotope": "2H", "quadrupole_coupling_size_MHz": 0.187, "highest_NQR_line_MHz": 0.142}, "H10": {"Vzz_1e21_V_per_m2": 3.23, "asymmetry": 0.09, "isotope": "2H", "quadrupole_coupling_size_MHz": 0.223, "highest_NQR_line_MHz": 0.172}, "H11": {"Vzz_1e21_V_per_m2": 2.7, "asymmetry": 0.07, "isotope": "2H", "quadrupole_coupling_size_MHz": 0.187, "highest_NQR_line_MHz": 0.143}, "H12": {"Vzz_1e21_V_per_m2": 3.83, "asymmetry": 0.11, "isotope": "2H", "quadrupole_coupling_size_MHz": 0.265, "highest_NQR_line_MHz": 0.206}, "H13": {"Vzz_1e21_V_per_m2": 3.77, "asymmetry": 0.12, "isotope": "2H", "quadrupole_coupling_size_MHz": 0.261, "highest_NQR_line_MHz": 0.203}, "H14": {"Vzz_1e21_V_per_m2": 2.75, "asymmetry": 0.04, "isotope": "2H", "quadrupole_coupling_size_MHz": 0.19, "highest_NQR_line_MHz": 0.144}, "H15": {"Vzz_1e21_V_per_m2": 2.69, "asymmetry": 0.03, "isotope": "2H", "quadrupole_coupling_size_MHz": 0.186, "highest_NQR_line_MHz": 0.141}, "H16": {"Vzz_1e21_V_per_m2": 2.77, "asymmetry": 0.05, "isotope": "2H", "quadrupole_coupling_size_MHz": 0.191, "highest_NQR_line_MHz": 0.146}, "Pd": {"Vzz_1e21_V_per_m2": null}, "C1": {"Vzz_1e21_V_per_m2": 1.01, "asymmetry": 0.16}, "C2": {"Vzz_1e21_V_per_m2": 3.17, "asymmetry": 0.38}, "C3": {"Vzz_1e21_V_per_m2": 3.03, "asymmetry": 0.11}, "C4": {"Vzz_1e21_V_per_m2": 3.4, "asymmetry": 0.26}, "C5": {"Vzz_1e21_V_per_m2": 1.31, "asymmetry": 0.12}, "P": {"Vzz_1e21_V_per_m2": 3.54, "asymmetry": 0.64}, "O1": {"Vzz_1e21_V_per_m2": 10.8, "asymmetry": 0.69, "isotope": "17O", "quadrupole_coupling_size_MHz": 6.69, "highest_NQR_line_MHz": 1.87}, "O2": {"Vzz_1e21_V_per_m2": 8.36, "asymmetry": 0.8, "isotope": "17O", "quadrupole_coupling_size_MHz": 5.17, "highest_NQR_line_MHz": 1.41}, "O3": {"Vzz_1e21_V_per_m2": 7.91, "asymmetry": 0.22, "isotope": "17O", "quadrupole_coupling_size_MHz": 4.9, "highest_NQR_line_MHz": 1.45}, "O4": {"Vzz_1e21_V_per_m2": -14.0, "asymmetry": 0.82, "isotope": "17O", "quadrupole_coupling_size_MHz": 8.67, "highest_NQR_line_MHz": 2.36}, "Cl": {"Vzz_1e21_V_per_m2": 14.9, "asymmetry": 0.35, "Vzz_axis": "towards a neighbouring Pd", "isotope": "35Cl", "quadrupole_coupling_size_MHz": 29.5, "highest_NQR_line_MHz": 15.1}}}, "structure": {"cell": {"a": 7.105, "b": 7.825, "c": 10.283, "alpha": 98.18, "beta": 99.26, "gamma": 94.74}, "sites": [["N", "2i", 0.1832, 0.2521, 0.171], ["N", "2i", 0.2633, 0.1542, 0.9216], ["H", "2i", 0.0111, 0.3955, 0.3696], ["H", "2i", 0.0362, 0.2512, 0.1551], ["H", "2i", 0.0435, 0.3154, 0.9259], ["H", "2i", 0.1309, 0.9719, 0.5926], ["H", "2i", 0.2053, 0.4047, 0.5034], ["H", "2i", 0.1944, 0.0919, 0.8299], ["H", "2i", 0.2071, 0.5142, 0.1331], ["H", "2i", 0.2265, 0.5345, 0.3783], ["H", "2i", 0.2616, 0.4174, 0.8955], ["H", "2i", 0.4067, 0.1673, 0.918], ["H", "2i", 0.4163, 0.4072, 0.1293], ["H", "2i", 0.3926, 0.1829, 0.6285], ["H", "2i", 0.4162, 0.7884, 0.2753], ["H", "2i", 0.4677, 0.8131, 0.7125], ["H", "2i", 0.4736, 0.5868, 0.6627], ["H", "2i", 0.4831, 0.7305, 0.5454], ["Pd", "2i", 0.2268, 0.0201, 0.0693], ["C", "2i", 0.1673, 0.4085, 0.3966], ["C", "2i", 0.1994, 0.3286, 0.9537], ["C", "2i", 0.2522, 0.2624, 0.3183], ["C", "2i", 0.2606, 0.3907, 0.1021], ["C", "2i", 0.4708, 0.2837, 0.3507], ["P", "2i", 0.1611, 0.0479, 0.3517], ["O", "2i", 0.0632, 0.9501, 0.671], ["O", "2i", 0.2083, 0.9138, 0.2405], ["O", "2i", 0.2404, 0.0214, 0.4909], ["O", "2i", 0.4648, 0.2636, 0.7042], ["Cl", "2i", 0.2759, 0.7611, 0.9466]], "relaxed_in": "r²SCAN+rVV10", "starting_structure": "a measured one from the Crystallography Open Database"}, "ground_state": {"method": "r²SCAN+rVV10", "program": "dft", "energy_above_hull_meV_per_atom": 131, "magnetic_order": "none"}, "notes_on_the_results": {"notes": ["In 10²¹ V/m², Vzz comes out as −11.5 (asymmetry 0.21) at Pd. That isn't given as a value, since it's what is left of large parts that cancel, on which our codes have disagreed.", "By Löwdin's projections, Cl's p orbital along the axis of Vzz holds 1.69 electrons, and the two across it 1.93 each on average. These counts move charge from anions to cations, so they compare only between sites with like neighbours, and to about 0.03 electron. In our tests such counts followed large changes of a gradient, but not always those of about 10%.", "Where the asymmetry is near 1, Vzz's sign and axis say little."]}, "run_times": {"this_property": ["r²SCAN+rVV10 single point with electric field gradients (60 atoms, 72 k-points): 24 s on 16 vCPUs (AMD EPYC).", "r²SCAN+rVV10 single point (60 atoms, 72 k-points): 36 s on 16 vCPUs (AMD EPYC).", "Together these used 16 vCPU-minutes."]}}